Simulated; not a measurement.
{"series": "Wet etching by H₃PO₄, with 3 further water molecules: Ga(OH)₂(H₂O) bound to a metal through O", "what_changes": "the group that leaves", "about": "These values are gathered from the members' own records, and the series may have further members that aren't given here. A pair of members is compared in the methods that have both. The methods disagree on it if two put it in opposite orders, each by more than any stated margin, and it's otherwise too close to tell if one is within that margin. Signs are counted likewise. A percentage is null where the mean size is within the margin. Agreement between methods doesn't show that they're right.", "quantities": [{"quantity": "the free-energy barrier at 25 °C, in kJ/mol, as the largest rise from the separate reactants, their complex or an intermediate", "methods_and_checks": ["Each cluster is a free molecule, whose name gives the bond that breaks after a dash, or as atoms 1 and 2 of its SMILES, and one step's rate isn't a film's etch rate. The functionals' values are def2-TZVPD single points by PySCF 2.15.1, in SMD water unless another continuum is named, on B3LYP-D4's structures, which a learned potential proposed, and with B3LYP-D4's vibrations. Any CCSD(T) is Psi4 1.11's DLPNO, with MP2's correction to the basis limit and ωB97M-V's solvation. The separate reactants are the cluster alone, and the etchant with its waters, each at 1 mol/L but for water, which is pure. Every method's barrier is along the path whose top is the lowest found by ωB97M-V, though it may start from a minimum beside that path, and every method's highest free energy is on that same path, which needn't be the lowest by the other methods. These calculations missed their check against measurements. ωB97M-V's barriers are 13 kJ/mol (17%) off on average for molecules in water, and order 49 of 53 clearly different pairs rightly, but its differences are about as far off as the measured ones are large. Against films' etch rates it's 27 kJ/mol (30%) off for Si, Ge and their compounds, and 44 (54%) too low for metals' oxides. It orders only 24 of 35 clear pairs of films rightly, and wrongly makes nitride faster than silica in dilute HF, and Ge slower than Si in H₂O₂.", "A metal starts with at most four neighbours here, fewer than it has in many solids, and so may react far more easily than its film. Its levels include its uptake of water, which is taken to be fast, so they aren't like for like with a nonmetal's. It can take up only the case's own few waters, which it shares with any second metal, so it may still have too few."], "members": [{"member": "Ga(OH)₂(H₂O)–OIn(OH)₂(H₂O)", "note": "Binding first. The cluster's form has OH(Ga) and OH(Ga)(In) in place of the named form's O(Ga)(In) and OH₂(Ga), since none was found that is clearly lower by ωB97M-V.", "ωB97M-V": 46.4, "PBE0-D3(BJ)": 48.1, "r²SCAN-D4": 43.6, "LC-ωPBE-D3(BJ)": 46.1, "ωB97M-V in C-PCM": 38.5}, {"member": "Ga(OH)₂(H₂O)–OGa(OH)₂(H₂O)", "note": "Binding first. The cluster's form has OH(Ga) and OH(Ga)(Ga) in place of the named form's O(Ga)(Ga) and OH₂(Ga), since none was found that is clearly lower by ωB97M-V.", "ωB97M-V": 28.5, "PBE0-D3(BJ)": 25.5, "r²SCAN-D4": 24.9, "LC-ωPBE-D3(BJ)": 21.9, "ωB97M-V in C-PCM": 35.2}, {"member": "Ga(OH)₂(H₂O)–OZn(OH)(H₂O)₂", "note": "Direct. The cluster's form has OH(Ga) and OH(Ga)(Zn) in place of the named form's O(Ga)(Zn) and OH₂(Ga), since none was found that is clearly lower by ωB97M-V. Its record lists a doubt.", "ωB97M-V": 39.5, "PBE0-D3(BJ)": 44.3, "r²SCAN-D4": 35.0, "LC-ωPBE-D3(BJ)": 41.6, "ωB97M-V in C-PCM": 46.9}, {"member": "Ga(OH)₂(H₂O)–OSn(OH)₃", "note": "Binding first. Its record lists a doubt.", "ωB97M-V": 42.5, "PBE0-D3(BJ)": 28.7, "r²SCAN-D4": 40.7, "LC-ωPBE-D3(BJ)": 35.5, "ωB97M-V in C-PCM": 35.0}], "agreement": {"margin": 4.0, "all methods": {"on_each_member's_sign": {"agree": 4, "disagree": 0}, "on_each_pair's_order": {"agree": 1, "disagree": 2, "too_close_to_tell": 3}}, "PBE0-D3(BJ) against ωB97M-V": {"on_each_member's_sign": {"agree": 4, "disagree": 0}, "on_each_pair's_order": {"agree": 2, "disagree": 0, "too_close_to_tell": 4}, "mean_difference": -2.58, "mean_absolute_difference_as_percent_of_the_mean_size": 14.9, "mean_absolute_difference_in_changes_between_members_as_percent_of_their_mean_size": 106.7}, "r²SCAN-D4 against ωB97M-V": {"on_each_member's_sign": {"agree": 4, "disagree": 0}, "on_each_pair's_order": {"agree": 4, "disagree": 0, "too_close_to_tell": 2}, "mean_difference": -3.17, "mean_absolute_difference_as_percent_of_the_mean_size": 8.1, "mean_absolute_difference_in_changes_between_members_as_percent_of_their_mean_size": 15.7}, "LC-ωPBE-D3(BJ) against ωB97M-V": {"on_each_member's_sign": {"agree": 4, "disagree": 0}, "on_each_pair's_order": {"agree": 4, "disagree": 0, "too_close_to_tell": 2}, "mean_difference": -2.95, "mean_absolute_difference_as_percent_of_the_mean_size": 10.2, "mean_absolute_difference_in_changes_between_members_as_percent_of_their_mean_size": 59.3}, "ωB97M-V in C-PCM against ωB97M-V": {"on_each_member's_sign": {"agree": 4, "disagree": 0}, "on_each_pair's_order": {"agree": 1, "disagree": 1, "too_close_to_tell": 4}, "mean_difference": -0.325, "mean_absolute_difference_as_percent_of_the_mean_size": 18.8, "mean_absolute_difference_in_changes_between_members_as_percent_of_their_mean_size": 106.0}}}, {"quantity": "the path's highest free energy above the separate reactants at 25 °C, in kJ/mol", "methods_and_checks": ["Each cluster is a free molecule, whose name gives the bond that breaks after a dash, or as atoms 1 and 2 of its SMILES, and one step's rate isn't a film's etch rate. The functionals' values are def2-TZVPD single points by PySCF 2.15.1, in SMD water unless another continuum is named, on B3LYP-D4's structures, which a learned potential proposed, and with B3LYP-D4's vibrations. Any CCSD(T) is Psi4 1.11's DLPNO, with MP2's correction to the basis limit and ωB97M-V's solvation. The separate reactants are the cluster alone, and the etchant with its waters, each at 1 mol/L but for water, which is pure. Every method's barrier is along the path whose top is the lowest found by ωB97M-V, though it may start from a minimum beside that path, and every method's highest free energy is on that same path, which needn't be the lowest by the other methods. These calculations missed their check against measurements. ωB97M-V's barriers are 13 kJ/mol (17%) off on average for molecules in water, and order 49 of 53 clearly different pairs rightly, but its differences are about as far off as the measured ones are large. Against films' etch rates it's 27 kJ/mol (30%) off for Si, Ge and their compounds, and 44 (54%) too low for metals' oxides. It orders only 24 of 35 clear pairs of films rightly, and wrongly makes nitride faster than silica in dilute HF, and Ge slower than Si in H₂O₂.", "A metal starts with at most four neighbours here, fewer than it has in many solids, and so may react far more easily than its film. Its levels include its uptake of water, which is taken to be fast, so they aren't like for like with a nonmetal's. It can take up only the case's own few waters, which it shares with any second metal, so it may still have too few."], "members": [{"member": "Ga(OH)₂(H₂O)–OIn(OH)₂(H₂O)", "ωB97M-V": -50.0, "PBE0-D3(BJ)": -40.8, "r²SCAN-D4": -59.8, "LC-ωPBE-D3(BJ)": -44.5, "ωB97M-V in C-PCM": -69.3}, {"member": "Ga(OH)₂(H₂O)–OGa(OH)₂(H₂O)", "ωB97M-V": -17.4, "PBE0-D3(BJ)": -4.7, "r²SCAN-D4": -26.9, "LC-ωPBE-D3(BJ)": -4.9, "ωB97M-V in C-PCM": -28.0}, {"member": "Ga(OH)₂(H₂O)–OZn(OH)(H₂O)₂", "ωB97M-V": -20.0, "PBE0-D3(BJ)": -9.5, "r²SCAN-D4": -30.3, "LC-ωPBE-D3(BJ)": -9.4, "ωB97M-V in C-PCM": -16.8}, {"member": "Ga(OH)₂(H₂O)–OSn(OH)₃", "ωB97M-V": -50.0, "PBE0-D3(BJ)": -52.6, "r²SCAN-D4": -64.2, "LC-ωPBE-D3(BJ)": -52.1, "ωB97M-V in C-PCM": -56.7}], "agreement": {"margin": 4.0, "all methods": {"on_each_member's_sign": {"agree": 4, "disagree": 0}, "on_each_pair's_order": {"agree": 4, "disagree": 2}}, "PBE0-D3(BJ) against ωB97M-V": {"on_each_member's_sign": {"agree": 4, "disagree": 0}, "on_each_pair's_order": {"agree": 4, "disagree": 0, "too_close_to_tell": 2}, "mean_difference": 7.45, "mean_absolute_difference_as_percent_of_the_mean_size": 25.5, "mean_absolute_difference_in_changes_between_members_as_percent_of_their_mean_size": 36.9}, "r²SCAN-D4 against ωB97M-V": {"on_each_member's_sign": {"agree": 4, "disagree": 0}, "on_each_pair's_order": {"agree": 4, "disagree": 0, "too_close_to_tell": 2}, "mean_difference": -10.9, "mean_absolute_difference_as_percent_of_the_mean_size": 31.9, "mean_absolute_difference_in_changes_between_members_as_percent_of_their_mean_size": 11.4}, "LC-ωPBE-D3(BJ) against ωB97M-V": {"on_each_member's_sign": {"agree": 4, "disagree": 0}, "on_each_pair's_order": {"agree": 4, "disagree": 0, "too_close_to_tell": 2}, "mean_difference": 6.62, "mean_absolute_difference_as_percent_of_the_mean_size": 22.3, "mean_absolute_difference_in_changes_between_members_as_percent_of_their_mean_size": 38.3}, "ωB97M-V in C-PCM against ωB97M-V": {"on_each_member's_sign": {"agree": 4, "disagree": 0}, "on_each_pair's_order": {"agree": 4, "disagree": 0, "too_close_to_tell": 2}, "mean_difference": -8.35, "mean_absolute_difference_as_percent_of_the_mean_size": 29.0, "mean_absolute_difference_in_changes_between_members_as_percent_of_their_mean_size": 55.9}}}, {"quantity": "the free energy of the whole reaction with the neutral reagent, between separate molecules with no explicit water at 25 °C, in kJ/mol", "methods_and_checks": ["Each cluster is a free molecule, whose name gives the bond that breaks after a dash, or as atoms 1 and 2 of its SMILES, and one step's rate isn't a film's etch rate. The functionals' values are def2-TZVPD single points by PySCF 2.15.1, in SMD water unless another continuum is named, on B3LYP-D4's structures, which a learned potential proposed, and with B3LYP-D4's vibrations. Any CCSD(T) is Psi4 1.11's DLPNO, with MP2's correction to the basis limit and ωB97M-V's solvation. The separate reactants are the cluster alone, and the etchant with its waters, each at 1 mol/L but for water, which is pure.", "Against eight measured equilibria, ωB97M-V's net reactions are 28 kJ/mol (109%) too favourable for the four in which HF replaces a borate's OH, and 6 (47%) off on average for the rest."], "members": [{"member": "Ga(OH)₂(H₂O)–OIn(OH)₂(H₂O)", "note": "The form of [OH][Ga]([OH])(<-[OH2])[O][In]([OH])([OH])<-[OH2] that is used has OH(Ga) and OH(Ga)(In) in place of the named form's O(Ga)(In) and OH₂(Ga), since none was found that is clearly lower by ωB97M-V.", "ωB97M-V": -2.7, "PBE0-D3(BJ)": -1.9, "r²SCAN-D4": 1.8, "LC-ωPBE-D3(BJ)": -4.2, "CCSD(T)": -4.3, "ωB97M-V in C-PCM": 1.2}, {"member": "Ga(OH)₂(H₂O)–OGa(OH)₂(H₂O)", "note": "The form of [OH][Ga]([OH])(<-[OH2])[O][Ga]([OH])([OH])<-[OH2] that is used has OH(Ga) and OH(Ga)(Ga) in place of the named form's O(Ga)(Ga) and OH₂(Ga), since none was found that is clearly lower by ωB97M-V.", "ωB97M-V": 1.1, "PBE0-D3(BJ)": 4.0, "r²SCAN-D4": 6.3, "LC-ωPBE-D3(BJ)": 2.6, "CCSD(T)": -1.0, "ωB97M-V in C-PCM": 5.4}, {"member": "Ga(OH)₂(H₂O)–OZn(OH)(H₂O)₂", "note": "The form of [OH][Zn](<-[OH2])(<-[OH2])[O][Ga]([OH])([OH])<-[OH2] that is used has OH(Ga) and OH(Ga)(Zn) in place of the named form's O(Ga)(Zn) and OH₂(Ga), since none was found that is clearly lower by ωB97M-V.", "ωB97M-V": 28.3, "PBE0-D3(BJ)": 31.7, "r²SCAN-D4": 33.7, "LC-ωPBE-D3(BJ)": 28.9, "CCSD(T)": 25.1, "ωB97M-V in C-PCM": 44.8}, {"member": "Ga(OH)₂(H₂O)–OSn(OH)₃", "ωB97M-V": -38.0, "PBE0-D3(BJ)": -38.3, "r²SCAN-D4": -36.0, "LC-ωPBE-D3(BJ)": -39.0, "CCSD(T)": -35.4, "ωB97M-V in C-PCM": -37.5}], "agreement": {"margin": 4.0, "all methods": {"on_each_member's_sign": {"agree": 2, "disagree": 0, "too_close_to_tell": 2}, "on_each_pair's_order": {"agree": 5, "disagree": 0, "too_close_to_tell": 1}}, "PBE0-D3(BJ) against ωB97M-V": {"on_each_member's_sign": {"agree": 2, "disagree": 0, "too_close_to_tell": 2}, "on_each_pair's_order": {"agree": 5, "disagree": 0, "too_close_to_tell": 1}, "mean_difference": 1.7, "mean_absolute_difference_as_percent_of_the_mean_size": 10.6, "mean_absolute_difference_in_changes_between_members_as_percent_of_their_mean_size": 6.5}, "r²SCAN-D4 against ωB97M-V": {"on_each_member's_sign": {"agree": 2, "disagree": 0, "too_close_to_tell": 2}, "on_each_pair's_order": {"agree": 5, "disagree": 0, "too_close_to_tell": 1}, "mean_difference": 4.28, "mean_absolute_difference_as_percent_of_the_mean_size": 24.4, "mean_absolute_difference_in_changes_between_members_as_percent_of_their_mean_size": 5.4}, "LC-ωPBE-D3(BJ) against ωB97M-V": {"on_each_member's_sign": {"agree": 2, "disagree": 0, "too_close_to_tell": 2}, "on_each_pair's_order": {"agree": 5, "disagree": 0, "too_close_to_tell": 1}, "mean_difference": -0.1, "mean_absolute_difference_as_percent_of_the_mean_size": 6.6, "mean_absolute_difference_in_changes_between_members_as_percent_of_their_mean_size": 5.2}, "CCSD(T) against ωB97M-V": {"on_each_member's_sign": {"agree": 2, "disagree": 0, "too_close_to_tell": 2}, "on_each_pair's_order": {"agree": 5, "disagree": 0, "too_close_to_tell": 1}, "mean_difference": -1.07, "mean_absolute_difference_as_percent_of_the_mean_size": 13.6, "mean_absolute_difference_in_changes_between_members_as_percent_of_their_mean_size": 8.8}, "ωB97M-V in C-PCM against ωB97M-V": {"on_each_member's_sign": {"agree": 2, "disagree": 0, "too_close_to_tell": 2}, "on_each_pair's_order": {"agree": 5, "disagree": 0, "too_close_to_tell": 1}, "mean_difference": 6.3, "mean_absolute_difference_as_percent_of_the_mean_size": 35.9, "mean_absolute_difference_in_changes_between_members_as_percent_of_their_mean_size": 23.9}}}]}